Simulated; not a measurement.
{"formula": "Cd(CH4N2S)2(SCN)2·2H2O", "space_group": "P-1", "property": "point defect", "of": {"defect": "F on O's site"}, "method": {"name": "r²SCAN+rVV10 supercell at one k-point, searched from several starting structures in PBEsol, corrected for its size, and set against HSE06's band edges", "program": "VASP 6.6.1, with our DFT code for the band edges and the permittivity, and pydefect 0.10.1 for the correction"}, "notes": ["Charges from +1 to −1 were calculated, in a supercell of 116 atoms whose images lie 10.3 Å apart. There, at one mean-value k-point, away from Γ, VASP relaxed ten defect structures with PBEsol, and then, with r²SCAN+rVV10, the best at each charge that the defect held. A relaxation stops, often at its first step in the second functional, once it is predicted to gain under 4 meV more in the first or 8 meV in the second, and that gain is counted. One that runs out of steps may have up to 50 meV left. The size correction (after Kumagai and Oba) uses a static permittivity of 4.7 to 6.5 by axis.", "The remaining notes are on the crystal's structure and ground state.", "The gap in r²SCAN+rVV10 is typically 20 to 30% too narrow, by our tests."], "caution": "Some of these results are doubtful; see the notes after them.", "values": {"host_band_gap_eV": 4.73, "stable_charges": [1, -1], "transition_levels": [{"charges": "+1/-1", "above_valence_band_eV": 2.34, "below_conduction_band_eV": 2.39}], "formation_energy_with_fermi_level_at_valence_band_top_eV": {"+1": -0.3, "-1": 4.38}, "formation_energy_with_fermi_level_in_mid_gap_eV": 2.01, "growth_for_these_energies": {"chemical_potentials_from_elements_at_0_K_eV": {"F": -3.49, "O": -2.33}, "in_equilibrium_with": ["the phases into which the crystal would decompose, in its place", "elemental C", "elemental S", "solid C₃H₆N₆", "solid (NH₄)₂S₅ from the Materials Project", "solid NH₄CH₂O₂N from the Materials Project", "solid NH₄F from the Materials Project"]}}, "structure": {"cell": {"a": 5.76, "b": 7.15, "c": 8.66, "alpha": 75.14, "beta": 77.95, "gamma": 89.74}, "sites": [["Cd", "1a", 0, 0, 0], ["C", "2i", 0.0767, 0.2039, 0.5646], ["C", "2i", 0.4949, 0.2272, 0.0258], ["O", "2i", 0.3088, 0.5721, 0.6831], ["N", "2i", 0.1527, 0.8458, 0.4002], ["N", "2i", 0.1701, 0.3281, 0.4224], ["N", "2i", 0.3062, 0.1471, 0.0765], ["H", "2i", 0.0651, 0.3797, 0.3423], ["H", "2i", 0.2255, 0.9452, 0.2947], ["H", "2i", 0.2567, 0.7861, 0.4793], ["H", "2i", 0.2858, 0.593, 0.7922], ["H", "2i", 0.3061, 0.4312, 0.6999], ["H", "2i", 0.3475, 0.3639, 0.39], ["S", "2i", 0.2424, 0.6621, 0.0414], ["S", "2i", 0.2591, 0.1133, 0.6981]], "relaxed_in": "r²SCAN+rVV10", "starting_structure": "a measured one from the Crystallography Open Database"}, "ground_state": {"method": "r²SCAN+rVV10", "program": "our DFT code", "energy_above_hull_meV_per_atom": 88, "magnetic_order": "none"}, "notes_on_the_results": {"notes": ["Aligned by the mean electrostatic potential, HSE06's valence-band top lies 0.42 eV below r²SCAN+rVV10's, and its conduction-band bottom 0.37 eV above r²SCAN+rVV10's, whose gap is 3.94 eV with the supercell's settings. Unless it is said below, a deep level stays put while those edges move, so its depth changes by that edge's shift.", "The level (+1/−1) takes more than one electron at once (negative U), and there the charge 0 lies 1.33 eV higher.", "At a charge of +1, it has 1 H at 0.98 Å, where O had 2 H at 0.98 Å (of which 1 H is now 2.31 Å away), and one H atom has moved 1.2 Å away from the defect's site. At a charge of −1, it has 2 H at 1.47 Å, where O had 2 H at 0.98 Å (of which 2 H are now 2.15 to 2.56 Å away), and lies 0.9 Å off the site, and one H atom has moved 1.2 Å away from the defect's site.", "By these energies the crystal can't form from H₂, N₂ and O₂ at 1000 K and 1 bar (−0.71 eV for H, −1.03 eV for N and −1.10 eV for O), so, of the growths that its competing phases allow, the one that needs the least of those gases is taken, whether or not it is the best. These energies put the crystal 86 meV per atom above its competing phases of other formulas, so it is taken as level with them, which narrows the chemical potentials' range or fixes them.", "Not every starting structure settled in the search for a distortion that traps a hole at a charge of −1, so a lower state at a charge of 0 may have been missed.", "These further numbers aren't settled. At a charge of 0 the search for a trapped hole found one that is bound by 2.03 eV, but without the hole that structure relaxes in PBEsol to 0.13 eV below the counted one at −1. The distortion that traps the hole costs 1.43 eV, so that its light would peak at 1.27 eV.", "With the Fermi level at the valence-band top, the formation energy is 3.37 eV at a charge of 0. By these runs that charge is never stable.", "With the Fermi level less than 0.30 eV above the valence-band top, or less than 0.36 eV below the conduction-band bottom, its energy is below zero, so it would form until it had pushed the Fermi level back. No growth is in equilibrium with so unstable a crystal. Its own atoms' chemical potentials are on average 0.09 eV higher than those that are used, and one element's may be many times that, which would shift the formation energies, but not the levels.", "Only the nearest neighbours are listed, so longer bonds may be left out. HSE06 often makes so wide a gap too narrow, by a few tenths of an eV or, in the widest, by over 2 eV, so levels may lie further from one edge or both than is given, and one just inside the true gap may be missed. The edges' error also passes into the formation energies of charged states, and of those with a shallow or localised carrier.", "The remaining notes are on the crystal's structure and ground state.", "Its volume ends 5% smaller than in the measured structure from which it began. The calculation leaves out thermal and zero-point expansion."], "on_the_method": {"known_error": "Twenty donors' levels were 0.15 eV from measured ones on average, but the seven deeper than 0.1 eV were 0.4 off and the worst 1.4; formation energies were 0.5 eV off for Schottky and Frenkel pairs, nearly all in halides, and a like calculation of neutral oxygen vacancies was 0.8 eV off."}}, "run_times": {"this_property": ["Our DFT code, r²SCAN single point, 2 runs (29 atoms): 7 s (36 k-points) and 13 s (128 k-points) on 16 vCPUs (AMD EPYC).", "Our DFT code, r²SCAN single point with band energies, 4 runs (29 atoms, 36 k-points): from 8 s (bands at 45 k-points) to 11 s (bands at 71 k-points) on 16 vCPUs (AMD EPYC), summing to 38 s.", "Our DFT code, HSE06 single point with band energies (29 atoms, 18 k-points, bands at 5 k-points): 1.9 min on 16 vCPUs (AMD EPYC).", "Our DFT code, r²SCAN single point with band energies (29 atoms, 60 k-points, bands at 4 k-points): 8 s on 16 vCPUs (AMD EPYC).", "Our DFT code, r²SCAN DFPT Γ-point phonons, permittivity and Born charges with their ground state (29 atoms, 36 k-points, further k-points of its own for the field's response): 68 s on 16 vCPUs (AMD EPYC).", "pydefect, finite-size charge corrections, 21 runs: 1 to 5 s each on 4 vCPUs, summing to 57 s.", "Its runs, timed or not, include those on the perfect crystal, and any on an element, but not those behind its hull of competing phases."]}}